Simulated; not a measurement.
{"formula": "Fr6I2Cl3", "space_group": "C2/m", "property": "band gap", "method": {"name": "HSE06, without phonons or spin–orbit coupling", "program": "dft", "known_error": "In our tests HSE06 left no gap in two magnets that are measured to have one of about 1 eV or more."}, "notes": ["The calculation keeps the crystal's symmetry, so it could miss a gap that needs orbitals or charges to order, or atoms to pair.", "The remaining notes are on the crystal's structure and ground state.", "Nearly all the compounds of Fr from which the hull is built are copies of like elements' compounds, so a missing competing phase is likelier than usual.", "Without a U, r²SCAN+rVV10 can turn an insulating oxide or halide with moments into a metal.", "r²SCAN+rVV10 can give a metal moments that are too large, or that the real one lacks, and can choose the wrong order."], "values": {"band_gap_eV": 0.0}, "structure": {"cell": {"a": 9.068, "b": 15.69, "c": 9.054, "beta": 109.59}, "sites": [["Fr", "4i", 0.268, 0, 0.2786], ["Fr", "8j", 0.2459, 0.1624, 0.7238], ["I", "4g", 0, 0.1656, 0], ["Cl", "2c", 0, 0, 0.5], ["Cl", "4h", 0, 0.3293, 0.5]], "relaxed_in": "r²SCAN+rVV10", "starting_structure": "a guess, made by putting other elements into another crystal's structure, with its cell estimated from like compounds, by learned potentials and a fit to DFT's volumes"}, "ground_state": {"method": "r²SCAN+rVV10", "program": "dft", "energy_above_hull_meV_per_atom": 76, "band_gap_eV": 0.0, "band_gap_with_spin_orbit_eV": 0.0, "magnetic_order": "ferromagnetic"}, "notes_on_the_results": {"notes": ["The valence and conduction bands overlap, by at least 0.25 eV.", "It isn't counted as a half-metal in HSE06: the majority spin has a gap of 0.88 eV, but the Fermi level lies at or beyond its lower edge."]}, "run_times": {"this_property": ["HSE06 single point with band energies (11 atoms, 8 k-points, bands at 6 k-points, spin-polarised): 85 s on 32 vCPUs (Intel Xeon)."]}}